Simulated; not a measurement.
{"formula": "ZrPo", "space_group": "P6_3/mmc", "property": "optical response and colour of a metal", "method": {"name": "r²SCAN", "program": "dft", "known_error": "In our tests on 21 metals, its reflectance near 633 nm missed the measured one by 4 percentage points in the median, but by 19 to 28 in copper, TiN and AuAl₂, and in an earlier test by 38 in VN."}, "notes": ["The spectrum is that of independent particles, without local fields or spin–orbit coupling. The free electrons' damping isn't calculated, but taken as 0.1 eV. The transitions between bands are smeared by 0.1 eV, and their lifetimes, which would smooth peaks and dips, are left out.", "A reflectance is a flat surface's at normal incidence, and the colour is that of its mirror reflection in daylight. They and ε are means over polarisations. The film is free-standing and has that mean ε, and the sunlight is AM1.5G. The sphere is far smaller than the wavelength, and a value for a range is a mean over photon energy.", "The lowest plasmon is taken as the first energy at which ε₁ rises through zero with an ε₂ under 2, or under 5 if that zero is sharp. The strongest peak of energy loss can lie far higher. Over 8 eV ε₁ often grazes zero, so the plasmon can be many eV wide, and another zero could have counted. Its energy hasn't been tested against measurement.", "The remaining notes are on the crystal's structure and ground state.", "A real form can lie above another if it is made at high pressure or temperature. DFT can also misrank two forms, as r²SCAN puts rutile above anatase, and hcp Co above bcc.", "Nearly all the compounds of Po from which the hull is built are copies of like elements' compounds, so a missing competing phase is likelier than usual."], "caution": "The crystal's structure or ground state is in some doubt; see the notes after the results.", "values": {"unscreened_plasma_energy_of_free_electrons_eV": 2.65, "least_unscreened_plasma_energy_over_polarisations_eV": 2.6, "polarisation_of_plasmon_and_onset": "none, as they are those of the mean ε", "lowest_plasmon_eV": 17.44, "interband_onset_eV": null, "reflectance_percent": {"450 nm": 44, "550 nm": 52, "633 nm": 52, "650 nm": 52}, "permittivity_at_633_nm": {"ε1": 1.7, "ε2": 20}, "interband_ε2": {"0.5 eV": 53, "0.75 eV": 45, "1 eV": 37, "1.25 eV": 30, "1.5 eV": 23, "2 eV": 20, "3 eV": 11, "5 eV": 9.0}, "colour_CIELAB": {"L*": 77, "a*": -2, "b*": 7, "C*": 8}, "sunlight_absorbed_by_an_opaque_piece_percent": 46, "daylight_through_a_10_nm_film_percent": 26, "width_of_hyperbolic_range_eV": 0.0, "absorption_of_a_small_sphere_in_water_um2_per_um3": {"400 to 700 nm": 17, "700 to 1350 nm": 5.4}, "mean_interband_ε2_from_800_to_2500_nm": 37}, "structure": {"cell": {"a": 3.837, "c": 8.207}, "sites": [["Zr", "2a", 0, 0, 0], ["Po", "2c", "1/3", "2/3", 0.25]], "relaxed_in": "r²SCAN", "starting_structure": "a measured one from the Crystallography Open Database"}, "ground_state": {"method": "r²SCAN", "program": "dft", "energy_above_hull_meV_per_atom": 212, "magnetic_order": "none"}, "notes_on_the_results": {"notes": ["The free electrons' plasma energy is 2.65 eV (2.6 across c and 2.7 along c). The mean ε₁ first rises through zero at 0.36 eV, but with an ε₂ of 70 that is too damped to count as a plasmon. The lowest zero that is sharp, or has little loss, is the plasmon at 17.44 eV.", "Up to 8 eV, the mean ε₂ of the transitions between bands has a local peak of 12 at 4.3 eV. It is already over 1 at 0.3 eV, the lowest energy that is looked at, so no onset is given. A clear window, in which it stays under 1 just above the plasmon, is looked for only where the plasmon lies under 5 eV.", "At 633 nm, depending on the polarisation, it reflects 53% across c and 51% along c, a contrast of 3 points by the unrounded values.", "The absorption of a small sphere of it in water has no strong, clear peak between 0.5 and 5 eV, but rises to 55 μm² per μm³ by 5 eV. The sphere's plasmon needs ε₁ near −3.5 and a small ε₂.", "From 4.52 eV to 5.39 eV, ε₁ is negative for one polarisation and positive for another, and that is the widest of several such stretches. But to count as hyperbolic it has to be larger in size than ε₂ in both, and no such range is 0.05 eV wide. Within that stretch it comes nearest at 5.08 eV, where ε is −1.2 + 7.4i across c and 1.8 + 11i along c.", "The remaining notes are on the crystal's structure and ground state.", "The crystal's relaxation moved far from the starting structure.", "Its volume ends 8% larger and its cell's c ends 19% longer than in the measured structure from which it began, which is beyond the usual error.", "The crystal lies 212 meV per atom above another structure of this formula, one built by analogy with a form of ZrS, in space group P4/nmm."]}, "run_times": {"this_property": ["r²SCAN single point with independent-particle optics (4 atoms, 726 k-points, 40 empty bands): 3.8 min on 4 vCPUs (AMD EPYC)."]}}